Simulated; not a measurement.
{"material": "amorphous Si₆₅B₃₅ oxynitride with 65% N", "nominal_atomic_percent": {"B": 14.72, "N": 37.66, "O": 20.28, "Si": 27.34}, "how_its_cells_were_made": "The learned potential PET-MAD-S 1.6 cooled 6 melts of about 100 atoms (starting temperature 3900 to 4300 K) at 110 to 120 K/ps, with its pressure corrected to DFT's, to 45% of their starting temperature, and then to 300 K in a few ps. VASP, in r²SCAN+rVV10 without spin, then relaxed each glass's atoms and volume at 0 K. Springs kept the hot anions from pairing. So fast a quench leaves more disorder than a real glass has, and the composition may really crystallise or unmix.", "caution": "Some of these results are doubtful; see the notes after them.", "cell": "Number 2 of 6. One cell's values scatter about the glass's.", "atoms_in_the_cell": {"B": 15, "N": 37, "O": 21, "Si": 27}, "structure": {"method": "A learned potential's quench, last relaxed in r²SCAN+rVV10 by our DFT code.", "cubic_cell_side_angstrom": 10.378, "positions_angstrom": {"B": [[6.88, 1.66, 3.72], [9.82, 6.41, 1.91], [3.03, 9.19, 3.75], [0.93, 6.45, 0.22], [5.39, 0.64, 1.64], [5.69, 9.96, 4.12], [7.85, 6.84, 2.8], [9.31, 1.99, 3.54], [1.14, 8.2, 2.24], [7.99, 7.01, 0.04], [0.78, 2.12, 2.29], [8.24, 10.28, 4.53], [10.18, 4.14, 2.85], [3.01, 0.49, 5.44], [1.26, 3.99, 7.86]], "N": [[4.83, 3.0, 8.85], [6.48, 6.97, 10.04], [4.12, 4.23, 6.34], [3.06, 9.17, 8.9], [4.74, 7.18, 1.87], [6.89, 9.71, 4.97], [1.42, 2.9, 6.86], [8.41, 6.76, 1.54], [5.65, 0.9, 3.3], [6.37, 9.65, 1.47], [2.16, 10.08, 4.5], [5.6, 1.91, 0.88], [0.94, 9.79, 10.17], [10.23, 4.19, 8.06], [10.08, 1.57, 8.72], [2.38, 4.39, 8.65], [4.07, 3.25, 2.94], [2.42, 8.17, 2.89], [1.65, 6.98, 9.49], [6.48, 2.79, 4.45], [4.05, 10.24, 1.26], [0.7, 1.44, 1.08], [4.53, 9.15, 3.74], [0.19, 8.62, 7.79], [7.64, 6.97, 4.06], [8.5, 5.99, 9.35], [8.18, 1.11, 3.74], [0.26, 1.47, 3.53], [0.27, 9.33, 2.53], [8.75, 0.52, 0.64], [7.61, 7.34, 7.05], [5.02, 0.28, 9.03], [8.4, 8.46, 9.86], [3.55, 1.83, 5.2], [2.62, 1.51, 9.44], [0.59, 7.17, 1.4], [1.02, 3.52, 2.4]], "O": [[5.64, 4.72, 1.13], [7.91, 4.85, 5.75], [8.88, 3.38, 10.31], [6.54, 2.93, 6.96], [9.11, 3.32, 3.23], [2.75, 5.5, 2.34], [8.94, 2.49, 6.18], [9.5, 9.82, 4.89], [6.07, 5.22, 7.97], [7.33, 1.67, 9.12], [3.5, 6.46, 4.58], [10.0, 5.49, 2.9], [5.67, 6.33, 5.7], [3.41, 10.26, 6.55], [2.18, 4.13, 4.62], [3.36, 6.59, 7.28], [7.99, 9.78, 7.48], [4.1, 5.98, 9.8], [0.31, 5.2, 0.2], [3.36, 3.55, 0.59], [5.4, 8.82, 7.09]], "Si": [[3.23, 3.12, 9.42], [9.54, 4.7, 9.55], [5.35, 3.85, 7.51], [7.66, 9.62, 0.43], [2.76, 3.24, 5.83], [3.44, 6.79, 2.98], [2.87, 6.04, 8.78], [4.26, 9.7, 7.81], [1.38, 8.61, 8.97], [5.76, 1.72, 9.51], [4.8, 2.3, 4.12], [4.88, 8.87, 1.95], [1.03, 1.11, 9.76], [7.06, 6.35, 8.53], [6.92, 8.95, 6.58], [10.35, 10.25, 1.13], [10.13, 2.62, 7.31], [3.55, 0.06, 9.99], [0.48, 10.23, 3.98], [4.13, 5.95, 5.97], [7.54, 3.29, 5.76], [9.0, 8.64, 8.18], [7.28, 6.34, 5.55], [8.76, 1.82, 9.85], [2.51, 4.06, 3.02], [5.25, 6.2, 0.52], [4.78, 3.37, 1.37]]}}, "density": {"method": "The volume that VASP's r²SCAN+rVV10 gave after the learned potential's quench.", "known_error": "It was 4% from the measured density (root mean square) in 45 oxide glasses and dense films.", "g_per_cm3": 2.64}, "thermal_conductivity": {"method": "Calculated by the harmonic theory of Allen and Feldman, in r²SCAN+rVV10 without spin, by our plane-wave PAW DFT code. That relaxed the cell's atoms again at its volume, to 0.003 eV/Å, and found its force constants by perturbation theory, at 500 eV and Γ. They were interpolated to 4×4×4 wavevectors, with the long-ranged forces of the Born charges. A mode's diffusivity sums its couplings to the others by the heat flux, and we gave that sum's delta function a Gaussian's standard deviation of 2 meV, which is four spacings of the lower half of the modes. The modes have Bose–Einstein statistics, and the structure is frozen at every temperature. Anharmonicity, the long free paths of sound waves, any electrons' heat and a film's interfaces are left out.", "known_error": "It usually reads low, and it failed its check on films. For about 55 bulk oxide glasses at room temperature, it gave a median 0.8 of the measured value, and 0.65 to 1.1 for eight in ten. About a quarter of those were measured as diffusivities, which we multiplied by our own heat capacities. For 19 oxide and nitride films the median was 0.8 too, but that range was 0.5 to 1.6, and it predicted the changes between one laboratory's films no better than assuming none. In–Zn and In–Ga–Zn oxides read 0.45 to 0.75, and no oxide of Hf or Zr could be checked. Other temperatures are nearly unchecked, and the cold values can be much lower still, as Si₃N₄'s was at 100 K.", "at_300_k_w_per_m_k": 1.14, "along_x_y_and_z_at_300_k_w_per_m_k": [1.25, 1.1, 1.09], "by_temperature_w_per_m_k": {"100 K": 0.429, "150 K": 0.676, "200 K": 0.872, "250 K": 1.02, "300 K": 1.14, "400 K": 1.31, "500 K": 1.42, "600 K": 1.49}}, "dielectric_response": {"method": "Perturbation theory in r²SCAN+rVV10 by our DFT code, on a shifted 2×2×2 mesh, with the ions' part from the harmonic modes at Γ. One soft mode can dominate that part in a cell.", "known_error": "These weren't themselves checked against measurements. In 356 oxide cells both constants were a median 2% above those of a method in VASP, whose static constant erred by about 25% against measured oxides. That one was 1.6 to 1.8 times too high for five of nine films with much La or Zr, and only 0.4 to 0.6 of the four highest measured constants, those of Nb₂O₅, SrTa₂O₆, LaLuO₃ and a bismuth borate.", "electronic_dielectric_constant": 3.34, "static_dielectric_constant": 6.75, "mean_born_charges_e": {"B": 2.06, "N": -2.17, "O": -1.9, "Si": 3.31}}, "notes_on_the_results": {"caution": ["In this cell, as last relaxed in r²SCAN+rVV10 by our DFT code, boron has only two neighbours within 2 Å at 1 of 15 sites. The learned potential's fast quench often leaves such atoms, which a real glass needn't have. In r²SCAN+rVV10, cells with them typically have a harmonic mode at 1,800 to 2,100 cm⁻¹, which cells without them lack."]}, "run_times": ["r²SCAN+rVV10 relaxation, perturbation theory with a field and Allen–Feldman sums in our DFT code (100 atoms): 323 s on 16 vCPUs (AMD EPYC)."]}